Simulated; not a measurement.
{"formula": "Ba5AlI5", "space_group": "C2/m", "property": "orbital make-up of the electronic states", "method": {"name": "r²SCAN+rVV10, with Löwdin's projections of the states", "program": "our DFT code", "known_error": "In our tests on 61 crystals, our DFT code and VASP agreed within 0.05 eV on a centre and 1 point on a share nine times in ten, but another choice of orbitals often changes a share by 10 to 60% of itself, and typically moves a centre by 0.1 eV, or by 0.3 for an early metal's d and 0.7 for a metal's p."}, "notes": ["Our DFT code projects the states on free atoms' orbitals, made orthogonal by Löwdin's method, and our own script averages over energy, so counts and shares are approximate.", "A shell's centre is the mean energy of the middle 80% of its filled states, over all its element's atoms, and its marks are the means around their 10% and 90% points. Its count includes its share of the bonds, so a formally empty shell has one too.", "Energies are from the Fermi level, and states are counted down to −17 eV. A shell may have gaps between its marks, so its centre is a mean and needn't be a level. Weight in a distant band can pull a mark far out, and the centre too.", "Densities of states are of both spins, and are converged to about 5%, except beside narrow peaks and in dips. Those at the Fermi level are averaged over about 0.1 eV, so beside a steep edge they take in its tail.", "The rest of the states lies in shells that aren't named, such as most elements' outer s, or in no orbital, as between the atoms. Most metals' empty p shells aren't projected on, so their neighbours' counts and shares take in part of that weight.", "The empty d shell of Ba is projected on for the shares, and not for the counts.", "The d shell of Ba is wide enough to take in part of the neighbours' states, so its weight at the Fermi level can be too high.", "These states are calculated without spin–orbit coupling, which would split Ba 5p and I 5p."], "values": {"filled_shells": {"Ba 5p": {"electrons_per_atom": 6.0, "centre_eV": -14.76, "lower_mark_eV": -15.4, "upper_mark_eV": -14.2}, "Al 3p": {"electrons_per_atom": 3.9, "centre_eV": -0.34, "lower_mark_eV": -2.0, "upper_mark_eV": -0.1}, "I 5p": {"electrons_per_atom": 5.7, "centre_eV": -4.88, "lower_mark_eV": -5.4, "upper_mark_eV": -4.4}}, "states_at_the_fermi_level_per_eV_per_atom": 0.27, "mean_states_per_eV_per_atom_in_ranges_from_the_fermi_level": {"−1.5 to 0 eV": 0.36, "−0.3 to 0 eV": 0.81, "0 to 0.3 eV": 0.22, "0 to 1.5 eV": 0.55}, "shares_at_the_fermi_level_percent": {"Ba 5d": 56, "Al 3p": 33, "I 5p": 3, "the rest": 9}, "states_at_the_fermi_level_per_eV_per_atom_of_its_element": {"Ba 5d": 0.33, "Al 3p": 0.97, "I 5p": 0.016}}, "structure": {"cell": {"a": 15.808, "b": 6.982, "c": 10.022, "beta": 109.04}, "sites": [["Ba", "2a", 0, 0, 0], ["Ba", "4i", 0.3455, 0, 0.684], ["Ba", "4i", 0.3441, 0, 0.1573], ["Al", "2b", 0, 0.5, 0], ["I", "2d", 0, 0.5, 0.5], ["I", "4i", 0.166, 0, 0.8236], ["I", "4i", 0.1799, 0, 0.34]], "relaxed_in": "r²SCAN+rVV10", "starting_structure": "a calculated one from the Alexandria database"}, "ground_state": {"method": "r²SCAN+rVV10", "program": "our DFT code", "energy_above_hull_meV_per_atom": 39, "magnetic_order": "none"}, "notes_on_the_results": {"notes": ["Within 1.5 eV of the Fermi level the density of states, per eV and atom and averaged over about 0.1 eV, is highest (1.46) at −0.30 eV. It stays above half of that from −0.47 to −0.12 eV. Unaveraged, it is under 0.002, as in a gap or a very light band, from about −3.62 to −0.72 eV."]}, "run_times": {"this_property": ["Our DFT code, r²SCAN+rVV10 single point with density of states, 2 runs (11 atoms, 144 k-points, 847-point k-mesh for the density of states): 88 s to 2.4 min each on 16 vCPUs.", "Of these, the runs added for the analysis of the shells (methods run: r²SCAN+rVV10) used 23 vCPU-minutes.", "Of these, the runs added for the analysis of the Fermi level (methods run: r²SCAN+rVV10) used 39 vCPU-minutes.", "A calculation may also rest on runs that weren't added for it."]}}